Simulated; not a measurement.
{"formula": "Y2RhGa8", "space_group": "P4/mmm", "property": "relaxed structure and formation energy", "method": {"name": "r²SCAN", "program": "dft", "known_error": "On alloys and other crystals with few anions or none in our tests, it missed measured formation enthalpies by 0.05 eV per atom and volumes by 1.5% on average. Its competing phases and elements may have used any of our builds. Put on one zero, their energies agreed within 0.13 meV per atom in nine of ten, but about one magnetic run in fifty ended in another state."}, "notes": ["A learned potential took the relaxation's first steps, and DFT finished it. No distortion of lower symmetry was looked for, except any that an order of spins or orbitals brings, so the crystal may be unstable against one.", "The hull is built from a list of measured and predicted phases of these elements, in the same method. Most of those were relaxed by a learned potential and then loosely by DFT, which in a few left the potential's cell as it was.", "In our tests the cohesive energies of 22 transition metals missed by 0.4 eV per atom on average, and a compound carries its elements' errors in proportion.", "The states at the Fermi level are averaged over about 0.1 eV.", "A label such as Ga1 counts that element's sites, in the structure's order.", "The formation energy is relative to hcp Y (ferromagnetic in r²SCAN, unlike the real metal; the moments lower that metal by about 40 meV per Y atom), fcc Rh and α-Ga.", "Our list of phases has no other structure of this formula, so none was compared."], "structure": {"cell": {"a": 4.271, "c": 11.079}, "sites": [["Y", "2g", 0, 0, 0.3089], ["Rh", "1a", 0, 0, 0], ["Ga", "2e", 0, 0.5, 0.5], ["Ga", "2h", 0.5, 0.5, 0.3028], ["Ga", "4i", 0, 0.5, 0.1215]], "relaxed_in": "r²SCAN", "before_relaxation": {"source": "a calculated one from the Alexandria database", "space_group": "P4/mmm", "cell": {"a": 4.312, "c": 11.173}, "sites": [["Y", "2g", 0, 0, 0.3085], ["Rh", "1a", 0, 0, 0], ["Ga", "2e", 0, 0.5, 0.5], ["Ga", "2h", 0.5, 0.5, 0.3069], ["Ga", "4i", 0, 0.5, 0.1212]]}}, "values": {"formation_energy_eV_per_atom": -0.59, "energy_above_hull_meV_per_atom": 32, "cohesive_energy_eV_per_atom": 3.9, "band_gap_eV": 0.0, "states_at_fermi_level_per_eV_per_atom": 0.34, "unenhanced_sommerfeld_coefficient_mJ_per_K2_per_mol_of_atoms": 0.8, "density_g_per_cm3": 6.89, "volume_Å3_per_atom": 18.37, "magnetic_order": "none", "dimensions_of_bonding": 3, "is_polar": false, "nearest_neighbours_Å": {"Rh–Ga": 2.52, "Ga–Ga": 2.69, "Y–Ga": 2.98}, "neighbours": {"Y": "12 Ga (4 at 2.98, 4 at 3.01 and 4 at 3.02 Å)", "Rh": "8 Ga at 2.52 Å [cube]", "Ga1": "4 Y at 3.01 Å and 8 Ga (4 at 3.02 and 4 at 3.06 Å) [cuboctahedron]", "Ga2": "8 Ga (4 at 2.93 and 4 at 3.06 Å) and 4 Y at 3.02 Å [cuboctahedron]", "Ga3": "2 Rh at 2.52 Å, 7 Ga (1 at 2.69, 2 at 2.93 and 4 at 3.02 Å) and 2 Y at 2.98 Å"}, "shortest_distances_of_other_pairs_Å": {"Y–Rh": 3.42}, "lowest_mixture_of_other_formulas": [{"formula": "Y4Rh3Ga16", "space_group": "P4/mmm", "share_of_atoms": 0.697, "formation_energy_eV_per_atom": -0.686, "structure_is_by_analogy": true}, {"formula": "YGa6", "space_group": "P4/nbm", "share_of_atoms": 0.17, "formation_energy_eV_per_atom": -0.345, "structure_is_from": "the Materials Project"}, {"formula": "Y3Ga8", "space_group": "C2/m", "share_of_atoms": 0.133, "formation_energy_eV_per_atom": -0.64, "structure_is_by_analogy": true}], "energy_above_that_mixture_meV_per_atom": 32}, "notes_on_the_results": {"notes": ["The relaxed crystal is itself among the listed phases, one from Alexandria.", "No moments survive from a start with parallel spins."]}, "run_times": {"relaxation_and_ground_state": ["The learned potential PET-MAD, first guess at the structure, which DFT may not use (11 atoms): 17 s on 4 vCPUs (AMD EPYC).", "r²SCAN single point, 4 runs (11 atoms): from 10 s (192 k-points, light settings) to 17 s (432 k-points) on 4 vCPUs (AMD EPYC), summing to 56 s.", "r²SCAN relaxation, 2 runs (11 atoms): 9 s (196 k-points, 5 steps) and 12 s (432 k-points, 4 steps) on 16 vCPUs (AMD EPYC).", "r²SCAN single point with band energies (11 atoms, 256 k-points, bands at 121 k-points): 11 s on 16 vCPUs (AMD EPYC).", "Together these used 13 vCPU-minutes."]}}